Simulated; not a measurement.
{"formula": "BAs", "crystal": "BAs", "space_group": "F-43m", "property": "how much a point defect lowers the lattice thermal conductivity", "of": {"defect": "N between the atoms", "charge": 1, "unpaired_electrons": 0, "masses_amu": {"N": 14.0}, "1e20_per_cm3_as_percent_of_the_atoms": 0.14}, "series": ["Defects between the atoms in BAs, at a charge of +1, as scatterers of heat", "N between the atoms in BAs, at each charge, as a scatterer of heat", "N between the atoms in different crystals, at a charge of +1, as a scatterer of heat"], "method": {"programs": "VASP 6.6.1 for the forces, phono3py 4.13 for three-phonon scattering and the Boltzmann equation, FourPhonon 1.3 for four-phonon scattering, and our own scripts for the sum over the three lowest branches, isotope scattering (by Tamura's formula), relaxations, force constants and T-matrix", "steps": ["The defect's spin and starting structure were taken from a separate search of ours in VASP, among several structures. By that search's energies in r²SCAN, set against HSE06's band edges, this is its stable charge for Fermi levels from 0 to 0.64 eV above the valence-band top, in a gap of 1.83 eV.", "It was relaxed in r²SCAN in supercells of 64 and 216 sites, and from r²SCAN's structure in HSE06 and in PBEsol in 64, each at that method's own lattice constants, in a uniform background charge. Since one k-point can distort a defect in the small supercell, r²SCAN relaxed it there with 4 symmetric ones, and the force that one alone then leaves was taken out of the other two methods' relaxations. Its distances and stretching constants are given for the large supercell in r²SCAN, and for the small one in the other two.", "In each of those, force constants were calculated for the guest and its first neighbours, and for any far-moved or spin-bearing atoms and their neighbours, by moves of ±0.02 Å, with symmetry used for equivalent atoms. In r²SCAN's small supercell that was done for the nearest 16 atoms, out to about the second neighbours, and every method takes the outer ones' part from there. HSE06 and PBEsol take the change from the small supercell to the large one from r²SCAN. Further out, to about 9 Å, the change in the force constants comes from the defect's strain and the pure crystal's third-order constants.", "Each phonon's rate of scattering is the T-matrix's, which holds to all orders for one defect in an endless crystal (after Mingo and others, 2010). It's averaged over the defect's orientations, multiplied by the concentration, and added to the phonon's other rates. A rate that is given for a frequency is a weighted mean over the phonons within about 12% of it, each scaled to it as the fourth power (or within about 20% and as the square, for the pure crystal's). So near a sharp resonance it can be far from the rate at that very frequency. Mass and bonds interfere, so their separate parts don't add up to the whole. A resonance here is a frequency at which one scattering channel's phase shift rises through an odd multiple of π/2, where that channel scatters as strongly as it can. It may be sharp or very broad, and is counted only if the shift goes on by at least 0.1π before it falls back. The shifts are found with the crystal's spectrum smoothed over about 0.2% of its highest frequency, so a resonance that needs a sharper feature of that spectrum, such as a flat band's edge, isn't counted. In 200 tests on coarser grids of frequencies and wavevectors, 96% gave the same result within 3%. In the others the lowest resonance moved by up to 60%, or was found on only one grid.", "The pure crystal was relaxed in each method, at 0 K and with no thermal expansion. HSE06's was relaxed in r²SCAN with the hybrid's change in the forces and stress added, as found in a supercell of 64 atoms.", "Its harmonic force constants come from moving each atom by ±0.02 Å, in r²SCAN in a supercell of 216 atoms. HSE06's and PBEsol's are those, plus the method's own difference from r²SCAN in 64 atoms. Each supercell has one k-point, away from Γ, and a cutoff of 420 eV. The dipoles' long-range part has VASP's Born charges in PBEsol, and the electronic permittivity in r²SCAN from our DFT code.", "Its third- and fourth-order constants were fitted to the forces in small, randomly shaken supercells, in r²SCAN and in PBEsol. HSE06 has no fit of its own. It takes r²SCAN's, with the third order multiplied by 1.04, the ratio of the two methods' cubic forces in one shaken supercell.", "The conductivity is the lattice's alone, with three-phonon, four-phonon and natural isotope scattering, and is a mean over directions unless one is named. Relaxation times were summed over a mesh of 29,791 wavevectors, except in the three lowest branches, which our own script summed over 6,000 distinct ones that crowd towards Γ. There the three- and four-phonon rates are interpolated, with the three-phonon ones near Γ calculated on meshes two and four times as fine. For longer waves than were calculated, both are taken to fall as the square of the frequency. What the full solution of the Boltzmann equation adds to the relaxation times' result was taken from a mesh of 9,261 wavevectors, and the tunnelling between branches was added."], "known_error": "This method missed our pass mark against measurements at 300 K. For 11 impurities that give few free carriers, r²SCAN's added thermal resistivity is typically off by a factor of 1.6, either way, where the mark was 1.5. The worst three are off by 2.5 to 3, and the conductivity itself typically by 22%. Of 21 pairs of their samples that differ clearly, 15 are in the right order. A twelfth impurity gave no result. No interstitial is in that check. It's much worse for dopants that give free carriers. For five in Si, 3C-SiC and GaN, the measured added resistivity is typically four times r²SCAN's, and can be far more, probably because the carriers' own scattering is left out. So these values aren't those of a crystal with that many free carriers. The change in the force constants is cut off beyond the nearest atoms, in every method alike. Against r²SCAN's own forces for a frozen sound wave, on ten dopants, that put the bonds' part of the scattering off by about 10% in the middle of the acoustic band, and by a typical factor of 1.5 (2.7 at worst) at the lowest frequencies tested, either way. Against published calculations of 12 defects, r²SCAN's added resistivity is within 40% for nine. For three shallow dopants it's about two to four times smaller than theirs, which we haven't explained."}, "results": {"r²SCAN": {"mean_conductivity_at_300_K_without_free_carriers_W_per_m_K": {"pure": 1450, "1e17 per cm³": 1410, "1e18 per cm³": 1190, "1e19 per cm³": 521, "1e20 per cm³": 130, "1e21 per cm³": 39.4}, "defects_per_cm3_that_lower_it_by": {"a tenth": 5e+17, "half": 5.2e+18}, "with_1e20_defects_per_cm3": {"fall_at_300_K_percent": 91, "added_thermal_resistivity_at_300_K_m_K_per_kW": 7.0, "conductivity_at_300_K_with_part_of_the_scattering_W_per_m_K": {"the change of the bonds alone, as if the guest had no mass": 141}, "other_conductivities_W_per_m_K": {"at 200 K": {"pure": 2620, "with_defects": 169}, "at 400 K": {"pure": 882, "with_defects": 111}, "at 600 K": {"pure": 435, "with_defects": 90.1}, "with boundaries that limit free paths to 20 nm, at 300 K": {"pure": 24.7, "with_defects": 18.2}, "with boundaries that limit free paths to 100 nm, at 300 K": {"pure": 111, "with_defects": 45.5}, "with boundaries that limit free paths to 1000 nm, at 300 K": {"pure": 617, "with_defects": 80.6}}, "below_which_half_of_the_heat_is_carried_by_relaxation_times_at_300_K": {"frequency_THz": {"pure": 5.7}, "free_path_nm": {"pure": 870}}, "mean_scattering_rates_of_phonons_at_300_K_per_ns": {"1.5 THz": {"by_the_defects": 0.73, "by_their_bonds_alone": 0.69, "in_the_pure_crystal": 3.8}, "2 THz": {"by_the_defects": 3.1, "by_their_bonds_alone": 2.7, "in_the_pure_crystal": 7.9}, "3 THz": {"by_the_defects": 110, "by_their_bonds_alone": 32, "in_the_pure_crystal": 8.1}, "4 THz": {"by_the_defects": 98, "by_their_bonds_alone": 120, "in_the_pure_crystal": 4.7}, "6 THz": {"by_the_defects": 52, "by_their_bonds_alone": 50, "in_the_pure_crystal": 3.8}, "8 THz": {"by_the_defects": 49, "by_their_bonds_alone": 34, "in_the_pure_crystal": 9.2}}}, "lowest_resonance": {"frequency_THz": 2.9}, "the_guest's_neighbours": [{"to": "1 B", "distance_Å": 1.38, "stretching_constant_eV_per_Å2": 34.9}, {"to": "2 As", "distance_Å": 1.86, "stretching_constant_eV_per_Å2": 11.2}], "principal_stiffnesses_against_moving_that_atom_alone_eV_per_Å2": {"N": [2.2, 24.4, 48.2]}}, "HSE06": {"mean_conductivity_at_300_K_without_free_carriers_W_per_m_K": {"pure": 1620, "1e17 per cm³": 1580, "1e18 per cm³": 1310, "1e19 per cm³": 556, "1e20 per cm³": 137, "1e21 per cm³": 40.7}, "defects_per_cm3_that_lower_it_by": {"a tenth": 4.6e+17, "half": 4.8e+18}, "with_1e20_defects_per_cm3": {"fall_at_300_K_percent": 92, "added_thermal_resistivity_at_300_K_m_K_per_kW": 6.7, "conductivity_at_300_K_with_part_of_the_scattering_W_per_m_K": {"the change of the bonds alone, as if the guest had no mass": 149}, "other_conductivities_W_per_m_K": {"at 200 K": {"pure": 2810, "with_defects": 180}, "at 400 K": {"pure": 1010, "with_defects": 117}, "at 600 K": {"pure": 505, "with_defects": 95.7}, "with boundaries that limit free paths to 20 nm, at 300 K": {"pure": 25.3, "with_defects": 18.6}, "with boundaries that limit free paths to 100 nm, at 300 K": {"pure": 114, "with_defects": 46.9}, "with boundaries that limit free paths to 1000 nm, at 300 K": {"pure": 657, "with_defects": 84.3}}, "below_which_half_of_the_heat_is_carried_by_relaxation_times_at_300_K": {"frequency_THz": {"pure": 5.8}, "free_path_nm": {"pure": 960}}, "mean_scattering_rates_of_phonons_at_300_K_per_ns": {"1.5 THz": {"by_the_defects": 0.71, "by_their_bonds_alone": 0.68, "in_the_pure_crystal": 3.2}, "2 THz": {"by_the_defects": 2.9, "by_their_bonds_alone": 2.7, "in_the_pure_crystal": 6.8}, "3 THz": {"by_the_defects": 94, "by_their_bonds_alone": 30, "in_the_pure_crystal": 7.6}, "4 THz": {"by_the_defects": 100, "by_their_bonds_alone": 130, "in_the_pure_crystal": 4.7}, "6 THz": {"by_the_defects": 54, "by_their_bonds_alone": 51, "in_the_pure_crystal": 3.5}, "8 THz": {"by_the_defects": 50, "by_their_bonds_alone": 33, "in_the_pure_crystal": 8.4}}}, "lowest_resonance": {"frequency_THz": 3.1}, "the_guest's_neighbours": [{"to": "1 B", "distance_Å": 1.38, "stretching_constant_eV_per_Å2": 36.6}, {"to": "2 As", "distance_Å": 1.85, "stretching_constant_eV_per_Å2": 12.7}], "principal_stiffnesses_against_moving_that_atom_alone_eV_per_Å2": {"N": [2.3, 26.5, 49.7]}}, "PBEsol": {"no_result": "Relaxed in PBEsol with one k-point, it left r²SCAN's structure, so it was relaxed again with 4 symmetric ones. Its force constants, which have one k-point, then leave a distortion unstable, along which it gains under 1 meV with the symmetric ones. So that is probably the single k-point's doing, and no harmonic scattering rates can be given."}}, "agreement": "At 300 K, 1e20 of these defects per cm³ lower the mean conductivity by 91% in r²SCAN and 92% in HSE06. So the methods agree closely on the added resistivity, whose largest value is 1.05 times the smallest. The lowest resonance is at 2.9 THz in r²SCAN and 3.1 THz in HSE06.", "structure": {"host": {"cell_in_Å": {"r²SCAN": {"a": 4.787}, "HSE06": {"a": 4.768}, "PBEsol": {"a": 4.778}}, "sites_in_r²SCAN": [["B", "4a", 0.0, 0.0, 0.0], ["As", "4c", 0.25, 0.25, 0.25]], "starting_structure": "a measured one from the Crystallography Open Database"}, "the_guest's_place_in_r²SCAN_as_fractions_of_the_cell": [0.501, 0.001, 0.677], "nearby_atoms_in_r²SCAN_in_Å_from_the_guest_with_x_along_a_and_y_in_the_plane_of_a_and_b": [["N", 0.0, 0.0, 0.0], ["B", -0.01, -0.01, -1.38], ["As", 1.24, 1.24, 0.61], ["As", -1.25, -1.25, 0.61], ["As", -1.28, 1.26, -2.24], ["As", 1.26, -1.28, -2.24], ["B", -2.45, 0.01, 1.64], ["B", -0.02, 2.45, 1.64], ["B", 0.01, -2.45, 1.64], ["B", 2.45, -0.02, 1.64], ["As", -1.21, 1.21, 2.8], ["As", 1.21, -1.22, 2.8], ["B", 2.33, 2.33, -0.85], ["B", -2.34, -2.34, -0.86], ["B", -2.38, 2.37, -0.86], ["B", 2.37, -2.38, -0.86]]}, "notes": {"on all the methods": ["These values are for this defect alone, spread at random, with no clusters or precipitates. The higher concentrations may be far more than the crystal can dissolve.", "A charged defect comes with free carriers or with other defects that balance its charge, and their own scattering is left out, as is any heat that carriers conduct. For a shallow dopant, the free carriers can scatter more than the dopant does.", "Spin–orbit coupling is left out.", "In r²SCAN, the added resistivity at 1e20 per cm³ changes by 4.4% without the finest mesh of wavevectors, by relaxation times, and by 0.87% if the second neighbours' own force constants come from the strain alone.", "In the small supercell, one k-point leaves a force of up to 0.31 eV/Å in r²SCAN on the structure that was relaxed with several. So the defect feels its periodic images strongly there, and the other methods' differences from r²SCAN are less sure.", "The pure crystal's own force constants and scattering rates were calculated once beforehand, in 80 core-hours, which the runs below leave out.", "VASP prints its BRMIX warning once in a charged cell's first, rough run, since that starts from neutral atoms' density. That one is harmless."], "on r²SCAN": ["The guest is held so loosely that it would move by 0.17 Å (root mean square) along its softest direction at 300 K, against 0.06 Å in the pure crystal. Harmonic force constants describe that poorly, so these values are rough."], "on HSE06": ["The guest is held so loosely that it would move by 0.16 Å (root mean square) along its softest direction at 300 K, against 0.05 Å in the pure crystal. Harmonic force constants describe that poorly, so these values are rough."]}, "run_times": ["r²SCAN relaxation in VASP, 2 runs (65 to 217 atoms): 289 to 479 s each on 32 vCPUs (AMD EPYC, Intel Xeon).", "r²SCAN relaxation in VASP (65 atoms): 54 s on 16 vCPUs (AMD EPYC).", "r²SCAN force constants in VASP (65 atoms): 1,233 s on 16 vCPUs (Intel Xeon).", "the change in the force constants, and the supercell's stability, 8 runs: 1 to 2 s each on 4 vCPUs (AMD EPYC, Intel Xeon).", "r²SCAN force constants in VASP, 2 runs (217 atoms): 843 to 1,375 s each on 32 vCPUs (Intel Xeon).", "the T-matrix, and the Boltzmann equation in phono3py, 2 runs: 390 to 426 s each on 16 vCPUs (AMD EPYC, Intel Xeon).", "the scattering's phase shifts, for any resonances, 2 runs: 82 to 86 s each on 16 vCPUs (AMD EPYC, Intel Xeon).", "HSE06 relaxation in VASP (65 atoms): 268 s on 16 vCPUs (AMD EPYC).", "HSE06 force constants in VASP (65 atoms): 1,486 s on 16 vCPUs (AMD EPYC).", "PBEsol relaxation in VASP, 4 runs (65 atoms): 25 to 80 s each on 16 vCPUs (Intel Xeon).", "PBEsol force constants in VASP, 5 runs (65 atoms): 153 to 458 s each on 16 vCPUs (AMD EPYC, Intel Xeon).", "PBEsol relaxation in VASP, 3 runs (65 atoms): 73 to 109 s each on 32 vCPUs (AMD EPYC, Intel Xeon)."]}